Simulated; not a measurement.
{"formula": "MgFeVO4", "space_group": "P4_1", "property": "effective masses", "method": {"name": "r²SCAN+U without spin–orbit coupling or phonons, as the bare bands' conductivity masses, averaged over each edge's carriers at 300 K", "program": "The DFT code and BoltzTraP2 26.3.1"}, "notes": ["A carrier's mass is the harmonic mean over directions.", "The distance to the next band is the least at one k-point, among the states within 0.1 eV of the edge.", "A density-of-states mass is that of one band with both spins which would hold as many carriers.", "The moments are held in their order, which a real crystal may have lost at 300 K. Another order, even of nearly the same energy, can halve or double a heavy mass.", "These masses can depend strongly on the U, and with the same U two codes differed by a quarter in one of our tests. Real carriers in such a crystal may hop as small polarons, which are left out.", "Coordinates of k are in the reciprocal axes of the conventional cell.", "The remaining notes are on the crystal's structure and ground state.", "In our tests on oxides, the gap in r²SCAN with a U missed measured ones by 0.5 eV on average, and was about as often too wide as too narrow.", "r²SCAN+U can choose the wrong magnetic order, or give one to a crystal that really has none.", "With a U, an order of the d orbitals can distort a crystal far more than it really does."], "caution": "Some of these results are doubtful; see the notes after them.", "values": {"electron_mass_mₑ": 3.4, "electron_masses_by_direction_mₑ": {"in the ab plane": 3.8, "along c": 2.9}, "electron_density_of_states_mass_mₑ": 2.9, "effective_density_of_conduction_states_at_300_K_per_cm3": 1.2e+20, "conduction_bottom_at": "X", "distance_to_the_next_conduction_band_of_its_spin_eV": 0.12, "distance_to_the_conduction_bottom_of_the_other_spin_eV": 1.57, "hole_mass_mₑ": 4.3, "hole_masses_by_direction_mₑ": {"in the ab plane": 3.3, "along c": 10}, "hole_density_of_states_mass_mₑ": 3.9, "effective_density_of_valence_states_at_300_K_per_cm3": 1.9e+20, "valence_top_at": "near k = (0.5, 0.5, 0.29)", "distance_to_the_next_valence_band_of_its_spin_eV": 0.0, "distance_to_the_valence_top_of_the_other_spin_eV": 1.39}, "structure": {"cell": {"a": 5.987, "c": 8.391}, "sites": [["Mg", "4a", 0.2466, 0.2501, 0], ["Fe", "4a", 0.0015, 0.2514, 0.6219], ["V", "4a", 0.2524, 0.4994, 0.3768], ["O", "4a", 0.0195, 0.2477, 0.3835], ["O", "4a", 0.0251, 0.7441, 0.3667], ["O", "4a", 0.247, 0.486, 0.6134], ["O", "4a", 0.2557, 0.5201, 0.1361]], "relaxed_in": "r²SCAN+U (U = 2.5 eV on Fe and 1 eV on V)", "starting_structure": "a calculated one from the Open Quantum Materials Database"}, "ground_state": {"method": "r²SCAN+U", "program": "dft", "energy_above_hull_meV_per_atom": 15, "magnetic_order": "ferrimagnetic"}, "notes_on_the_results": {"notes": ["The gap of these bands, 0.91 eV, is well under HSE06's, 1.96, but HSE06 can overstate the gaps of such compounds, so either may be the nearer.", "The remaining notes are on the crystal's structure and ground state.", "The crystal's structure is within 0.1 Å of space group P4_122.", "The crystal's relaxation began in space group P4_122 with 28 atoms in the primitive cell, and didn't keep that symmetry."], "on_the_method": {"known_error": "We have no test on magnets or on bands as narrow as its electrons' and holes', whose masses depend strongly on the functional and the U, and whose real carriers often hop as small polarons."}}, "run_times": {"this_property": ["r²SCAN+U single point with band energies, 6 runs (28 atoms, 150 k-points, spin-polarised): from 31 s (bands at 1 k-point) to 3.1 min (bands at 216 k-points) on 16 vCPUs, summing to 11 min.", "BoltzTraP2, band interpolation and Boltzmann transport (28 atoms, 13 bands, 316 irreducible k-points): 5 s on 4 vCPUs (AMD EPYC).", "Together these used 2.9 vCPU-hours."]}}